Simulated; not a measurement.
{"formula": "CaMg14Zr", "space_group": "P4/mmm", "property": "Bader charges", "method": {"name": "r²SCAN, with Bader's analysis of the density", "program": "our DFT code", "known_error": "In our tests on over 100 crystals, our DFT code's and VASP's mean charges of an element differed by 0.01 e in the median, and by about 0.3 e at most, in perchlorates, where our DFT code's match a calculation with all the electrons."}, "notes": ["Sites are numbered by element in the order of the structure's list, and are given only where an element's atoms differ by 0.05 e or more.", "A Bader charge is not an oxidation state: in a salt it's usually smaller, and in an alloy it also counts how the atoms share the space.", "Our own script averages the atoms' charges, and gives any maximum of the density on a bond between two like atoms of a non-metal or metalloid to those atoms.", "Electrons between the atoms, as in an electride, count as an atom's unless the density has a maximum there."], "structure": {"cell": {"a": 6.802, "c": 8.051}, "sites": [["Ca", "1a", 0, 0, 0], ["Mg", "1b", 0, 0, 0.5], ["Mg", "1d", 0.5, 0.5, 0.5], ["Mg", "2e", 0, 0.5, 0.5], ["Mg", "2f", 0, 0.5, 0], ["Mg", "8r", 0.2601, 0.2601, 0.2596], ["Zr", "1c", 0.5, 0.5, 0]], "relaxed_in": "r²SCAN", "starting_structure": "a calculated one from the Alexandria database"}, "values": {"mean_charges_e": {"Ca": 1.15, "Mg": 0.19, "Zr": -3.81}, "charges_of_unlike_sites_e": {"Mg1": 0.36, "Mg2": 0.62, "Mg3": -0.62, "Mg4": 0.86, "Mg5": 0.15}, "mean_basin_volumes_Å3": {"Ca": 16.6, "Mg": 20.8, "Zr": 64.4}}, "ground_state": {"method": "r²SCAN", "program": "our DFT code", "energy_above_hull_meV_per_atom": 45, "magnetic_order": "none"}, "run_times": {"this_property": ["Our DFT code, r²SCAN single point with Bader charges (16 atoms, 600 k-points): 39 s on 16 vCPUs (AMD EPYC)."]}}